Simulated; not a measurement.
{"formula": "Ba2WO3F4", "space_group": "Cc", "property": "quasiparticle band gap", "method": {"name": "G₀W₀ from r²SCAN, without phonons or spin–orbit coupling, but for the values that name the coupling", "program": "dft", "known_error": "In our tests on 47 oxides of early transition metals, G₀W₀ from r²SCAN was nearly always too wide: by 0.3 eV on average against ten band gaps, and by 1.2 against 37 edges of absorption. With Ti, V or Cr that is probably partly because our basis is incomplete."}, "notes": ["For the gap with spin–orbit coupling, each band edge is moved as the coupling moves it in r²SCAN.", "Excitons absorb light below this gap: by some tens of meV in a covalent semiconductor, by up to several tenths of an eV in an oxide, and by 1 to 4 eV where molecular ions or separate groups, such as NO₂⁻ or VO₄³⁻, hold them.", "The DFT code gives the quasiparticle levels, and our own scripts extrapolate them in plane waves and k-points and interpolate them onto a denser mesh of k-points.", "Coordinates of k are in the reciprocal axes of the conventional cell."], "values": {"band_gap_eV": 6.28, "gap_type": "direct, or nearly so", "valence_top_at": "zone-boundary point k = (0, 1, 0)", "conduction_bottom_at": "zone-boundary point k = (0, 1, 0)", "least_direct_gap_eV": 6.28, "numerical_error_eV": 0.07, "quasiparticle_weight_at_valence_top": 0.76, "quasiparticle_weight_at_conduction_bottom": 0.81, "gap_between_the_same_states_in_r²SCAN_eV": 4.24, "gap_between_the_same_states_with_bare_exchange_eV": 14.3, "band_gap_with_spin_orbit_eV": 6.18, "least_direct_gap_with_spin_orbit_eV": 6.18}, "structure": {"cell": {"a": 11.481, "b": 9.438, "c": 7.186, "beta": 126.06}, "sites": [["Ba", "4a", 0, 0.1181, 0], ["Ba", "4a", 0.2076, 0.3246, 0.6716], ["W", "4a", 0.3827, 0.031, 0.5483], ["O", "4a", 0.0583, 0.4077, 0.1783], ["O", "4a", 0.2833, 0.1835, 0.3929], ["O", "4a", 0.3674, 0.0607, 0.7919], ["F", "4a", 0.0022, 0.1507, 0.3785], ["F", "4a", 0.1886, 0.0834, 0.893], ["F", "4a", 0.32, 0.4628, 0.0567], ["F", "4a", 0.4619, 0.1664, 0.1905]], "relaxed_in": "r²SCAN", "starting_structure": "a calculated one from the Materials Project"}, "ground_state": {"method": "r²SCAN", "program": "dft", "energy_above_hull_meV_per_atom": 0, "band_gap_eV": 4.24, "band_gap_with_spin_orbit_eV": 4.13, "magnetic_order": "none"}, "notes_on_the_results": {"notes": ["Other k-points, in another valley or along a flat band, lie so near an edge in energy that whether the gap is direct is too close to tell. Taken at face value, the valence band is 0.01 eV lower at a point near k = (0.61, 0.17, 0.06) than at the zone-boundary point k = (0, 1, 0), and the conduction band is 0.03 eV higher at the zone-boundary point k = (0.5, 0.5, 0) than at the zone-boundary point k = (0, 1, 0).", "On 24 k-points, with the screening and the empty bands cut off at 100 eV, G₀W₀'s gap is an unconverged 6.22 eV. Extrapolating the mesh, from 8 and 24 points, changes that by −0.03 eV. Extrapolating the basis, by runs with harder PAW files and cutoffs of up to 260 eV on a coarser mesh, and by a remainder that is fitted to higher cutoffs in small cells, changes it by +0.09 eV. The numerical error is about ±0.07 eV, mostly from the basis."]}, "run_times": {"this_property": ["G₀W₀@r²SCAN quasiparticle energies with their ground state, 4 runs (20 atoms): from 11 s (2 k-points, 795 bands, 100 eV screening cutoff) to 62 s (2 k-points, 1,609 bands, 165 eV screening cutoff) on 4 vCPUs (AMD EPYC), summing to 2.5 min.", "G₀W₀@r²SCAN quasiparticle energies with their ground state, 2 runs (20 atoms): 63 s (2 k-points, 3,090 bands, 260 eV screening cutoff) and 94 s (24 k-points, 795 bands, 100 eV screening cutoff) on 16 vCPUs (AMD EPYC).", "r²SCAN single point with band energies, 2 runs (20 atoms, 32 k-points): 11 s (bands at 3 k-points) and 19 s (bands at 6 k-points) on 4 vCPUs (AMD EPYC).", "r²SCAN+SOC single point with band energies (20 atoms, 32 k-points, with a search for the band edges over many further k-points): 30 s on 16 vCPUs (AMD EPYC).", "Together these used 62 vCPU-minutes."]}}